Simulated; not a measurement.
{"material": "amorphous Hf₅₁Al₃₆Zr₁₃ oxide", "family": "amorphous high-κ oxides", "design": {"base": "Hf", "second": "Al", "second_percent": 36, "third": "Zr", "third_percent": 13, "fourth": null, "fourth_percent": 0, "nitrogen": 0}, "nominal_atomic_percent": {"Al": 12.77, "Hf": 18.09, "O": 64.54, "Zr": 4.61}, "method": "One cell of this glass, which learned potentials quenched from the melt and DFT then relaxed. One cell's values scatter about the glass's. Springs kept the hot anions from pairing. So fast a quench leaves more disorder than a real glass has, and the composition may really crystallise or unmix. VASP then calculated the cells in r²SCAN+rVV10 at one k-point, without spin. A learned potential proposes how the ions follow a strain or a field, and directions in which it slides are pinned. That can leave one cell's modulus a fifth too high. The moduli are Voigt's averages, an upper bound. Neighbours are counted within 1.32 times the cation's usual distance to its three nearest anions, and their means are over the cations. The mean bond length averages each kind of bond's median. The formation energy is from the elements' crystals and molecules, with no correction. The electrons' responses are plain r²SCAN's. The spectrum is of independent electrons on a finer mesh, with the empty bands raised by HSE06's shift. Tauc's line is fitted where α is 30,000 to 200,000 per cm, and no gap is given where it ends well below the cells' lowest transitions. The index is at 633 nm, from ε∞ in a finite field, with that spectrum's dispersion.", "check_against_measurements": {"summary": "Against measurements on dense films and bulk glasses of oxides and oxynitrides, this method's mean error, and its root-mean-square error in a change, were: density 1% low and 5% (45 cases); Young's modulus 18% low and 21% (29 cases); index 1% high and 3% (34 cases); dielectric constant κ 3% low and 37% (76 cases); Tauc gap 13% low and 23% (31 cases, and 1 with no value). Over amorphous materials of all sorts, they were 1% high and 2% for 50 bond lengths, and 1% high and 13% for 53 coordination numbers. No formation energy or thermal conductivity was compared.", "properties": {"density": {"bar": "met", "least_change_taken_as_resolved": "12%"}, "Young's modulus": {"bar": "missed, with an error in a change of 21% (23% among films), against a bar of 11% and 64% for predicting no change", "least_change_taken_as_resolved": "26%"}, "refractive index": {"bar": "missed, with an error in a change of 4.1% among films, against a bar of 3.5% and 19% for predicting no change", "least_change_taken_as_resolved": "7%"}, "dielectric constant κ": {"bar": "missed, with an error in a change of 37% (45% among films), against a bar of 15% and 90% for predicting no change", "least_change_taken_as_resolved": "57%"}, "Tauc gap": {"bar": "missed, with an error in a change of 23%, against a bar of 9% and 39% for predicting no change", "least_change_taken_as_resolved": "26%"}, "mean bond length": {"bar": "missed, with an error in a change of 2.7% among films, against a bar of 2% and 22% for predicting no change", "least_change_taken_as_resolved": "4%"}, "mean coordination number": {"bar": "missed, with an error in a change of 13% (15% among films), against a bar of 10% and 69% for predicting no change", "least_change_taken_as_resolved": "17%"}}}, "atoms_in_the_cell": {"Al": 12, "Hf": 18, "O": 64, "Zr": 5}, "density_g_per_cm3": 7.508, "youngs_modulus_gpa": 183.613, "mean_coordination": 6.2, "mean_bond_length_angstrom": 2.05, "formation_energy_ev_per_atom": -3.599, "static_dielectric_constant": 16.483, "refractive_index": 2.028, "tauc_gap_ev": 5.486, "bulk_modulus_gpa": 174.01, "shear_modulus_gpa": 69.333, "electronic_dielectric_constant": 4.007, "hse06_gap_between_levels_at_gamma_ev": 5.031, "failures": [], "structure_from_the_learned_potential": {"cubic_cell_side_angstrom": 10.362, "positions_angstrom": {"Al": [[4.209, 2.684, 0.583], [3.779, 7.8, 0.337], [8.341, 5.015, 6.317], [1.454, 1.981, 4.643], [5.478, 8.542, 6.263], [7.924, 0.062, 9.157], [6.806, 2.794, 5.194], [5.033, 5.926, 6.613], [3.539, 0.138, 6.156], [1.68, 3.277, 1.717], [9.549, 8.299, 1.536], [0.537, 0.182, 7.261]], "Hf": [[6.673, 6.147, 1.742], [2.493, 7.895, 7.963], [1.287, 6.326, 2.411], [6.58, 3.755, 8.396], [3.859, 3.153, 6.456], [9.794, 7.557, 7.657], [1.04, 8.79, 4.745], [7.191, 2.565, 1.046], [10.264, 2.931, 7.713], [6.627, 9.466, 1.546], [1.52, 5.365, 5.773], [4.319, 7.81, 3.456], [4.813, 0.374, 8.925], [4.458, 0.874, 3.297], [2.48, 4.911, 8.945], [9.271, 4.196, 3.234], [9.371, 5.031, 10.319], [8.04, 0.208, 6.398]], "O": [[3.544, 1.1, 0.001], [0.428, 4.097, 9.289], [5.643, 2.299, 9.762], [7.923, 4.118, 4.782], [6.688, 0.527, 7.878], [3.338, 2.301, 2.33], [3.199, 9.155, 9.64], [0.224, 9.643, 0.985], [2.556, 4.758, 2.458], [8.503, 9.549, 2.674], [8.329, 8.788, 8.468], [8.323, 3.403, 7.299], [3.166, 6.25, 6.869], [0.273, 4.474, 1.544], [6.711, 5.291, 7.06], [2.401, 7.381, 4.165], [7.043, 9.014, 5.643], [3.815, 1.368, 7.447], [0.495, 1.718, 6.12], [7.936, 7.793, 0.848], [5.057, 7.184, 5.27], [5.44, 3.662, 1.593], [9.243, 0.845, 7.992], [1.081, 6.509, 8.545], [2.814, 3.711, 0.156], [8.166, 6.199, 3.24], [10.239, 7.934, 3.289], [6.452, 8.04, 3.077], [1.974, 9.746, 6.35], [6.641, 5.498, 10.028], [4.495, 9.484, 2.218], [8.752, 6.261, 8.793], [5.403, 2.486, 4.134], [0.954, 7.368, 6.251], [8.136, 0.676, 0.448], [0.546, 2.72, 3.313], [6.073, 1.022, 2.028], [3.134, 1.4, 4.962], [6.267, 9.572, 9.868], [9.745, 9.397, 5.994], [0.761, 9.102, 8.444], [0.95, 1.73, 1.014], [7.811, 1.403, 4.977], [1.212, 1.324, 8.552], [8.034, 4.534, 1.575], [5.492, 7.58, 0.66], [10.334, 6.811, 0.915], [0.957, 0.257, 3.792], [8.187, 3.317, 9.77], [8.556, 2.329, 2.527], [4.501, 9.68, 4.812], [5.661, 7.4, 7.696], [2.012, 3.818, 7.285], [10.162, 4.7, 6.513], [0.395, 5.417, 4.048], [5.907, 2.757, 6.708], [5.003, 5.948, 2.858], [2.471, 3.708, 4.867], [3.407, 6.662, 9.432], [4.724, 4.664, 5.328], [4.286, 9.339, 7.324], [8.662, 6.812, 5.995], [4.431, 4.347, 8.095], [2.873, 7.463, 1.763]], "Zr": [[6.882, 7.362, 9.241], [4.237, 4.134, 3.394], [8.206, 7.887, 4.264], [9.954, 0.864, 2.31], [1.632, 0.246, 10.112]]}}, "structure_relaxed_by_dft": {"cubic_cell_side_angstrom": 10.352, "positions_angstrom": {"Al": [[4.203, 2.684, 0.585], [3.775, 7.804, 0.342], [8.338, 5.006, 6.311], [1.461, 1.98, 4.629], [5.482, 8.512, 6.269], [7.926, 0.07, 9.153], [6.796, 2.785, 5.176], [5.025, 5.902, 6.62], [3.546, 0.13, 6.151], [1.676, 3.278, 1.712], [9.536, 8.297, 1.538], [0.549, 0.183, 7.25]], "Hf": [[6.653, 6.127, 1.734], [2.499, 7.895, 7.956], [1.285, 6.326, 2.411], [6.577, 3.745, 8.382], [3.843, 3.136, 6.443], [9.79, 7.548, 7.65], [1.041, 8.774, 4.742], [7.184, 2.566, 1.049], [10.266, 2.928, 7.708], [6.615, 9.459, 1.548], [1.515, 5.373, 5.76], [4.316, 7.802, 3.463], [4.816, 0.38, 8.92], [4.446, 0.871, 3.283], [2.481, 4.91, 8.934], [9.258, 4.2, 3.223], [9.358, 5.025, 10.303], [8.04, 0.216, 6.405]], "O": [[3.545, 1.096, 0.017], [0.43, 4.093, 9.282], [5.624, 2.305, 9.752], [7.917, 4.109, 4.775], [6.694, 0.564, 7.886], [3.321, 2.304, 2.329], [3.212, 9.151, 9.624], [0.226, 9.635, 0.984], [2.547, 4.76, 2.458], [8.496, 9.54, 2.668], [8.317, 8.79, 8.451], [8.318, 3.392, 7.288], [3.168, 6.255, 6.866], [0.267, 4.475, 1.542], [6.707, 5.275, 7.041], [2.391, 7.334, 4.177], [7.037, 9.015, 5.655], [3.812, 1.357, 7.444], [0.501, 1.711, 6.108], [7.924, 7.784, 0.854], [5.065, 7.163, 5.267], [5.433, 3.663, 1.591], [9.251, 0.845, 7.998], [1.08, 6.494, 8.525], [2.808, 3.709, 0.159], [8.15, 6.188, 3.232], [10.226, 7.924, 3.291], [6.436, 8.037, 3.081], [1.984, 9.722, 6.351], [6.636, 5.486, 10.009], [4.491, 9.475, 2.203], [8.741, 6.258, 8.784], [5.397, 2.478, 4.117], [0.947, 7.359, 6.243], [8.117, 0.676, 0.453], [0.544, 2.712, 3.303], [6.061, 1.029, 2.022], [3.139, 1.399, 4.967], [6.262, 9.551, 9.855], [9.751, 9.398, 5.995], [0.765, 9.091, 8.43], [0.94, 1.738, 1.004], [7.8, 1.392, 4.962], [1.235, 1.331, 8.532], [8.022, 4.53, 1.566], [5.485, 7.563, 0.666], [10.316, 6.808, 0.917], [0.978, 0.254, 3.787], [8.178, 3.308, 9.759], [8.546, 2.333, 2.528], [4.482, 9.659, 4.794], [5.652, 7.378, 7.698], [2.007, 3.826, 7.272], [10.149, 4.7, 6.511], [0.39, 5.412, 4.046], [5.889, 2.748, 6.685], [4.993, 5.943, 2.86], [2.465, 3.698, 4.857], [3.39, 6.662, 9.44], [4.715, 4.656, 5.321], [4.298, 9.324, 7.316], [8.649, 6.802, 5.986], [4.434, 4.362, 8.073], [2.866, 7.474, 1.773]], "Zr": [[6.88, 7.37, 9.242], [4.227, 4.135, 3.396], [8.181, 7.876, 4.261], [9.945, 0.869, 2.314], [1.627, 0.249, 10.103]]}}, "run_times": ["melt and quench on the learned potential PET-MAD-S 1.6 (with VASP's single points, to correct its pressure), 6 runs (99 to 101 atoms): 4,683 to 7,571 s each on 4 vCPUs (AMD EPYC).", "r²SCAN+rVV10 relaxation in VASP, 6 runs (99 to 101 atoms): 208 to 364 s each on 16 vCPUs (AMD EPYC, Intel Xeon).", "r²SCAN response to a field in VASP, 4 runs (99 to 101 atoms): 1,119 to 1,596 s each on 16 vCPUs (AMD EPYC).", "r²SCAN+rVV10 force constants in VASP, 4 runs (99 to 101 atoms): 543 to 737 s each on 16 vCPUs (AMD EPYC).", "r²SCAN+rVV10 elastic constants in VASP, 6 runs (99 to 101 atoms): 665 to 1,148 s each on 16 vCPUs (AMD EPYC, Intel Xeon).", "HSE06 levels in VASP, 4 runs (99 to 101 atoms): 170 to 368 s each on 16 vCPUs (AMD EPYC, Intel Xeon).", "r²SCAN optical spectrum in VASP, 4 runs (99 to 101 atoms): 454 to 748 s each on 16 vCPUs (AMD EPYC)."]}